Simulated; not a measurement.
{"film": "amorphous In–Ga oxide (In:Ga = 1:1)", "defect": "an added water molecule", "series": "Water molecules in amorphous In–Ga oxide (In:Ga = 1:1), from site to site", "method": "Plane-wave PAW DFT in our DFT code, at the one k-point (¼, ¼, ¼) and at the film's own fixed lattice. r²SCAN found the structures, with the middle of a smooth cutoff at 330 eV in the searches and then at 540 eV. HSE06, DD-PBE0 and HISS are single points at those structures, at 510 eV. DD-PBE0 has 1/ε∞ = 0.275 of exact exchange, by the film's calculated ε∞, and HISS is a double range-separated hybrid. An even number of electrons was relaxed without spin, and then tested for a lower magnetic state in r²SCAN, but not in the hybrids. \"HSE06, relaxed\" is no single point, but has each structure converged again in HSE06. At each charge DFT relaxed starting structures about the site. Where a first round of those gave a form of the wanted sort, with an even number of electrons, a learned potential proposed more. The lowest form of that sort was taken, which needn't be the lowest in the cell. Where hops were searched, it then settled, step by step, into any lower minimum that it reaches with its charge kept, either over less than 0.2 eV or, if that minimum is no hop away, by a way no higher than its lowest hop. The film wasn't annealed about it. Only the neutral molecule was searched, whole or split into two hydroxyls. For those, each H in turn was also tried on every O within 6 Å of the chosen one, so they needn't be neighbours. The first starts lay within about 3.5 Å of the chosen O, and were followed wherever they relaxed to. No dispersion correction was added, which would lower a molecule's energy in the film. Its turning and rattling are treated as harmonic vibrations, which is crude in a wide void. A formation energy counts from the free molecule at rest. The edges are from a 2×2×2 mesh through Γ. Electrons that spread over more than a quarter of the atoms are the band's, and give no value. Atoms' charges and spins, lengths and harmonic wavenumbers are r²SCAN's, the last with all but the defect's own atoms held. A free energy adds the ideal gases, those atoms' modes and an O₂'s spin states, less the chosen O's three modes for each O of the film that those atoms include or replace, and no other change in the film's vibrations or edges. To see whether the glass itself had relaxed, each of r²SCAN's forms was undone and relaxed, which can miss a gain. A form one hop away wasn't, and may include one. It's the end of a hop that was recorded, and others may end lower. In, Ga and Zn count as bonded to O, F or N within 2.65, 2.35 and 2.5 Å, and to Cl within 0.35 more. Two anions are bonded within 2.1 Å, or 2.3 with Cl. A metal's count of O leaves out an added O₂. Its bond to O is broken or made if it passes that length by 0.15 Å on both sides. Coordinates are in Å from the middle of the defect's anions, or from the O that has most of a lone hole, as are a form's distances to the chosen site and to other forms. The film's change leaves out any atom that is added or taken out, with its bonds.", "film's_making": "The film is modelled by 8 cubic, periodic and stoichiometric cells of 180 atoms, with no surface and no hydrogen of their own. A learned potential cooled each from a melt, at 10 K/ps from 1,900 to 700 K, at no pressure. r²SCAN relaxed the cells to zero pressure, though a cube keeps a shear stress of about 1 GPa, and aged them: it put a vacancy (neutral, and +2) or a proton at each O, or a hydride beside each metal atom, relaxed, undid that and relaxed again, and kept any form that was over 0.04 eV lower with no O–O or metal–metal bond. A wider search can still find lower ones. A sputtered or ALD film isn't made so, and its structure may differ.", "known_errors": "At 30 sites of ten such defects in three compositions, r²SCAN's search was repeated with up to twice the starts and other random shakes. Of their 55 forms, 51 kept their energy within 0.05 eV. The other four differed by 0.3 to 0.5 eV (20 to 35% of r²SCAN's mean gap), two each way, so a search can miss a lower form. In cells four times as large, relaxed again in r²SCAN at the lower cutoff and with no new search, 55 formation energies moved by 0.13 eV, and 39 levels by 0.12 (root mean squares; both about 9% of that gap). Those of charged added O, of two holes and of two trapped electrons moved by up to 0.5. At the same structures, 16 r²SCAN levels differed in VASP by 0.04 eV, and 47 formation energies by 0.08 (root mean squares; 3 and 6% of that gap).", "lab_check": "No energy or level of this defect in an amorphous film was compared with a measurement, so those and their trends with composition are unchecked. In crystals, the enthalpies of making Zn(OH)₂, GaOOH and In(OH)₃ from their metals' oxides and water vapour were compared with measured ones, at 298 K and with r²SCAN's harmonic modes. HSE06's were 20% off (0.14 eV for each H₂O; a root mean square), within our bar of 0.2 eV, DD-PBE0's 19%, HISS's 18% and r²SCAN's 6%. HSE06's changes between metals were off by 97% of the measured changes (0.2 eV), which misses our bar of 50%, mostly as it binds GaOOH's water too weakly. The other hybrids' were about as far off, and r²SCAN's by 25%.", "cell": {"atoms": "In36 Ga36 O108", "side_Å": 13.31, "film's_density_g/cm³": 6.02}, "site": "cell 4, site 160, an O that was chosen beside its cell's widest void", "cell's_gap_eV": {"r²SCAN": 1.42, "HSE06": 2.5, "DD-PBE0": 3.45, "HISS": 3.5, "HSE06, relaxed": 2.54}, "charges": [{"charge": "0", "starting_structures": "175", "it_is": "two hydroxyls", "its_anions": [{"atom": "O", "its_metals_(and_how_many_O_each_has)": "Ga at 1.87 Å (4 O), In at 2.08 Å (4 O)", "Bader_charge_e": -1.3}, {"atom": "O", "its_metals_(and_how_many_O_each_has)": "Ga at 2.03 Å (5 O), In at 2.17 Å (6 O)", "Bader_charge_e": -1.27}], "hydrogen": [{"nearest_O_Å": 0.965, "next_O_Å": 2.07, "between_those_O_Å": 2.72, "nearest_O's_metals": "Ga at 2.03 Å (5 O), In at 2.17 Å (6 O)", "other_H_Å": 2.044, "Bader_charge_e": 0.6}, {"nearest_O_Å": 1.011, "next_O_Å": 1.56, "between_those_O_Å": 2.57, "nearest_O's_metals": "Ga at 1.87 Å (4 O), In at 2.08 Å (4 O)", "other_H_Å": 2.044, "Bader_charge_e": 0.64}], "from_the_chosen_site_Å": 2.46, "film's_change": {"furthest_move": "O by 0.59 Å", "move_over_0.5_Å": "1 O and 1 In", "bonds_broken": "1 In–O", "bonds_made": "1 In–O"}, "its_own_atoms'_wavenumbers_cm⁻¹": [3744, 2800, 1327, 1031, 772, 628, 510, 438, 416, 366, 238, 202], "formation_energy_eV": {"r²SCAN": -0.87, "HSE06": -0.57, "DD-PBE0": -0.61, "HISS": -0.73, "HSE06, relaxed": -0.57}, "to_add_for_a_free_energy_eV": {"against": "0.01 bar of H₂O", "100 °C": 0.83}, "lowest_form_of_the_other_sort": {"it_is": "a whole molecule", "its_anions": [{"atom": "O", "its_metals_(and_how_many_O_each_has)": "In at 2.32 Å (6 O)", "Bader_charge_e": -1.24}], "hydrogen": [{"nearest_O_Å": 0.973, "next_O_Å": 1.99, "between_those_O_Å": 2.8, "nearest_O's_metals": "In at 2.32 Å (6 O)", "other_H_Å": 1.511, "Bader_charge_e": 0.6}, {"nearest_O_Å": 0.988, "next_O_Å": 1.69, "between_those_O_Å": 2.6, "nearest_O's_metals": "In at 2.32 Å (6 O)", "other_H_Å": 1.511, "Bader_charge_e": 0.64}], "from_the_chosen_site_Å": 2.41, "film's_change": {"furthest_move": "O by 0.41 Å"}, "its_own_atoms'_wavenumbers_cm⁻¹": [3618, 3300, 1632, 884, 712, 398, 342, 228, 195], "formation_energy_eV": {"r²SCAN": -0.61, "HSE06": -0.26, "DD-PBE0": -0.28, "HISS": -0.35, "HSE06, relaxed": -0.27}, "to_add_for_a_free_energy_eV": {"against": "0.01 bar of H₂O", "100 °C": 0.84}}}], "two_hydroxyls_over_the_whole_molecule_eV": {"r²SCAN": -0.27, "HSE06": -0.31, "DD-PBE0": -0.32, "HISS": -0.38, "HSE06, relaxed": -0.3}, "note_on_the_runs": "A run of rough relaxations has up to four, with the time of all and the steps of the longest.", "run_times": ["rough r²SCAN relaxations of a search, in our DFT code, 46 runs (180 to 183 atoms): 93 to 2,172 s each on 4 vCPUs (AMD EPYC, Intel Xeon).", "relaxations with a learned potential, and not DFT (183 atoms): 8 s on one shared H100.", "r²SCAN relaxation and single point, in our DFT code, 2 runs (183 atoms): 338 to 514 s each on 8 vCPUs (AMD EPYC 9755).", "single points in HSE06, DD-PBE0, HISS, with the search for lower states, in our DFT code, 2 runs (183 atoms): 43 to 62 s each on one H100.", "HSE06 relaxation and single point, in our DFT code, 2 runs (183 atoms): 26 to 32 s each on one H100.", "r²SCAN force constants by finite differences, in our DFT code, 3 runs (180 to 183 atoms): 541 to 2,072 s each on 8 vCPUs (AMD EPYC 9755).", "the molecule H₂O in each method, with its modes, in our DFT code (3 atoms): 227 s on 8 vCPUs (AMD EPYC).", "rough r²SCAN relaxations of a search, in our DFT code (180 atoms): 12 s on one H200.", "r²SCAN relaxation and single point, in our DFT code (180 atoms): 20 s on one H200.", "single points in HSE06, DD-PBE0, HISS, with the search for lower states, in our DFT code (180 atoms): 39 s on one H200.", "HSE06 relaxation and single point, in our DFT code (180 atoms): 21 s on one H200.", "single points in r²SCAN, HSE06, DD-PBE0, HISS, with the search for lower states, in our DFT code (180 atoms): 140 s on one H200.", "single points in HSE06, with the search for lower states, in our DFT code (180 atoms): 45 s on one H200."]}